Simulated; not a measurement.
{"formula": "Y2CrGaC", "space_group": "P4/mmm", "property": "electric field gradients and quadrupole couplings", "method": {"name": "r²SCAN", "program": "dft", "known_error": "In our tests on 74 crystals, none a known magnet or with a U, 83 quadrupole couplings lay typically 10% from the measured ones, but small ones can be far off, and in four salts with nearly degenerate d orbitals Fe's Mössbauer splittings were mostly 1.6 to 3 times too large."}, "notes": ["The gradients are for atoms at rest. Vzz is the tensor's principal value of largest size. A coupling is the size of eQVzz/h, for the isotope's tabulated quadrupole moment Q (Stone, IAEA, INDC(NDS)-0833, 2021).", "The gradients are those of the magnetic state, whose order, uneven filling of the orbitals or slight distortion can give a site a gradient or an asymmetry that the structure's symmetry forbids. Where it makes a site's atoms differ, the largest is given. An NQR line leaves out the hyperfine field of that order, which would split it.", "The remaining notes are on the crystal's structure and ground state.", "r²SCAN puts the magnetic metals Cr, Fe and Co too low in energy beside many of their compounds, so one that has been made can seem unstable, most of all where that element is among its competing phases.", "r²SCAN can give a metal moments that are too large, or that the real one lacks, and can choose the wrong order."], "caution": "Some of these results are doubtful; see the notes after them.", "values": {"sites": {"Y": {"Vzz_1e21_V_per_m2": -14.9, "asymmetry": 0.28}, "Cr": {"Vzz_1e21_V_per_m2": -15.6, "asymmetry": 0.0, "isotope": "53Cr", "quadrupole_coupling_size_MHz": 56.5, "highest_NQR_line_MHz": 28.2}, "Ga": {"Vzz_1e21_V_per_m2": -3.17, "asymmetry": 0.0, "Vzz_axis": "along c", "isotope": "69Ga", "quadrupole_coupling_size_MHz": 13.1, "highest_NQR_line_MHz": 6.56}, "C": {"Vzz_1e21_V_per_m2": -2.6, "asymmetry": 0.0}}}, "structure": {"cell": {"a": 4.958, "c": 3.918}, "sites": [["Y", "2e", 0, 0.5, 0.5], ["Cr", "1a", 0, 0, 0], ["Ga", "1c", 0.5, 0.5, 0], ["C", "1b", 0, 0, 0.5]], "relaxed_in": "r²SCAN", "starting_structure": "a calculated one from the Alexandria database"}, "ground_state": {"method": "r²SCAN", "program": "dft", "energy_above_hull_meV_per_atom": 52, "magnetic_order": "antiferromagnetic"}, "notes_on_the_results": {"notes": ["By Löwdin's projections, Ga's p orbital along the axis of Vzz holds 0.85 electrons, and the two across it 0.85 each on average. These counts move charge from anions to cations, so they compare only between sites with like neighbours, and to about 0.03 electron. In our tests an imbalance of under 0.2 electron followed the gradient poorly.", "At Y, Cr and C, a coarser mesh of k-points may change the gradient by up to a quarter, or by 0.04 × 10²¹ V/m² where it is small."]}, "run_times": {"this_property": ["r²SCAN single point with electric field gradients, 2 runs (10 atoms, spin-polarised): 22 s (980 k-points) and 48 s (2,106 k-points) on 16 vCPUs (Intel Xeon).", "r²SCAN single point (10 atoms, 448 k-points, spin-polarised): 67 s on 4 vCPUs (Intel Xeon).", "Together these used 23 vCPU-minutes."]}}